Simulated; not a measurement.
{"formula": "V2MoTe6", "space_group": "C2/m", "property": "magnetic ground state among collinear orders", "method": {"name": "r²SCAN+rVV10", "program": "dft", "known_error": "On metals of V to Ni other than oxides and halides in our tests, it told rightly whether a magnet has a net moment or is an antiferromagnet in 82 of 96, made strong magnets' net moments 14% too large on average, and gave moments to 13 of 22 that have no magnetic order. Its competing phases and elements may have used any of our builds. Put on one zero, their energies agreed within 0.13 meV per atom in nine of ten, but about one magnetic run in fifty ended in another state."}, "notes": ["The moments are spins alone, and a site's is that within a sphere whose radius is about 0.4 of its atom's shortest bond.", "A label such as Te1 counts that element's sites, in the structure's order.", "The values with spin–orbit coupling rest on a further run, with no atom moved and the spins started along c. All the others leave it out.", "Plain r²SCAN's moments in the antiferromagnetic metals that we tested were about right where the measured ones are large, but 1 to 2 μB too high where those are about 2 μB or less. Plain r²SCAN also gives moments, small or large, to many metals that have no magnetic order."], "caution": "Some of these results are doubtful; see the notes after them.", "values": {"magnetic_order": "antiferromagnetic", "kind_of_order_is_decided_in_this_method": true, "net_moment_μB_per_formula_unit": 0.0, "site_moments_μB": {"V": [1.28, -1.28], "Te1": [0.07, -0.07], "Te2": [0.04, -0.04], "Te3": [0.03, -0.03]}, "with_spin_orbit": {"sizes_of_spin_moments_μB": {"V": 1.3}}, "without_it_on_the_same_k_points": {"sizes_of_spin_moments_μB": {"V": 1.28}}, "list_of_orders": [{"order": "the ground state's order (spins opposed in none of the V–V pairs at 3.56 Å, all at 4.27 Å, none at 7.13 Å, all at 7.17 Å and all at 7.20 Å)", "energy_meV_per_magnetic_atom": -5.2}, {"order": "spins opposed in all of the Mo–V pairs at 3.23 Å, none of the V–V pairs at 3.56 Å, none at 4.27 Å, none at 7.13 Å, all at 7.17 Å and all at 7.20 Å (0.9 μB on V and 0.7 μB on Mo)", "energy_meV_per_magnetic_atom": -4.1}, {"order": "Mo opposed to V (spins opposed in all of the Mo–V pairs at 3.23 Å, none of the V–V pairs at 3.56 Å, none at 4.27 Å, none at 7.13 Å, none at 7.17 Å and none at 7.20 Å) (0.9 μB on V and 0.7 μB on Mo)", "energy_meV_per_magnetic_atom": 0}]}, "structure": {"cell": {"a": 17.423, "b": 3.571, "c": 8.149, "beta": 113.23}, "sites": [["V", "4i", 0.3482, 0, 0.6988], ["Mo", "2a", 0, 0, 0], ["Te", "4i", 0.1687, 0, 0.0764], ["Te", "4i", 0.1729, 0, 0.5685], ["Te", "4i", 0.495, 0, 0.2528]], "relaxed_in": "r²SCAN+rVV10", "starting_structure": "a calculated one from the Alexandria database"}, "ground_state": {"method": "r²SCAN+rVV10", "program": "dft", "energy_above_hull_meV_per_atom": 122}, "notes_on_the_results": {"notes": ["By their coarse meshes of k-points, the list's energies can be several meV off.", "Spins are parallel out to 3.57 Å, and opposed in all of the V–V pairs at 4.08 Å and in all at 5.62 Å. The spins form alternating (100) layers, 3.1 to 4.9 Å apart.", "This is the lowest state found from 14 collinear starts. The list's distances and energies, per V, are from rougher runs with fewer k-points, on the structure relaxed from parallel spins. With the two compared states relaxed and with the full k-points, this state lies 17.1 meV per V below the state that parallel spins led to. Some spins of a parallel start turned over by themselves, so there is no relaxed parallel state to compare with. The list leaves out further states, from +19.6 up.", "This order ends lower than in the list, after a relaxation that shifts atoms by up to 0.11 Å.", "The ground state's bands, in r²SCAN+rVV10, touch or overlap only slightly, and that functional can close a real gap."]}}